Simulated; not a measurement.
{"formula": "NiPt2Au", "space_group": "P4mm", "property": "plasma frequency and Fermi velocity", "method": {"name": "r²SCAN", "program": "The DFT code and BoltzTraP2 26.3.1", "known_error": "In our tests on 28 metals, its plasma frequencies missed the measured ones by 13% in the median and were mostly too high, most of all in the magnets Fe and FeSn, at 1.7 and 2.6 times the measured."}, "notes": ["BoltzTraP2 interpolated the bands from 315 irreducible k-points. The sums over the Fermi surface are at 300 K, without spin–orbit coupling. The plasma frequency is Drude's, unscreened. All electrons are taken to have one mean free path λ, which isn't calculated. Correlations that make electrons heavier are left out.", "These are the figures of the magnetic order that is given, and can change much with that order.", "The remaining notes are on the crystal's structure and ground state.", "r²SCAN can give a metal moments that are too large, or that the real one lacks, and can choose the wrong order."], "caution": "The crystal's structure or ground state is in some doubt; see the notes after the results.", "structure": {"cell": {"a": 2.782, "c": 7.604}, "sites": [["Ni", "1a", 0, 0, 0], ["Pt", "1a", 0, 0, 0.4815], ["Pt", "1b", 0.5, 0.5, 0.218], ["Au", "1b", 0.5, 0.5, 0.7598]], "relaxed_in": "r²SCAN", "starting_structure": "a calculated one from the Alexandria database"}, "values": {"plasma_frequency_eV": 6.27, "rms_fermi_velocity_1e5_m_per_s": 5.43, "resistivity_times_mean_free_path_1e-16_ohm_m2": 8.1, "lowest_plasma_frequency_eV": 5.6, "highest_plasma_frequency_eV": 6.59, "resistivity_times_mean_free_path_along_best_axis_1e-16_ohm_m2": 7.17, "resistivity_times_mean_free_path_along_worst_axis_1e-16_ohm_m2": 10.9, "spin_polarisation_of_current_percent": 34}, "ground_state": {"method": "r²SCAN", "program": "dft", "energy_above_hull_meV_per_atom": 83, "magnetic_order": "ferromagnetic", "kind_of_order_is_decided_in_this_method": false}, "notes_on_the_results": {"notes": ["The plasma frequency is 6.59 eV in the ab plane and 5.60 along c, with a root mean square of 6.27.", "The resistivity times λ is 7.17 × 10⁻¹⁶ Ω m² in the ab plane and 10.9 along c, with a harmonic mean of 8.10.", "The mean plasma frequency is 5.14 eV for the majority spin and 3.60 eV for the minority spin, which add in squares. In these sums the two spins have 0.18 and 0.57 states per eV and atom, with root-mean-square velocities of 8.98 and 3.58 × 10⁵ m/s. With one relaxation time, the current's spin polarisation is 34%, in favour of the majority spin.", "The remaining notes are on the crystal's structure and ground state.", "The magnetic order is undecided, since the lowest states are too close to rank with confidence."]}, "run_times": {"this_property": ["r²SCAN single point with band energies (4 atoms, 3,456 k-points, bands at 126 k-points, spin-polarised): 1.7 min on 4 vCPUs (Intel Xeon).", "r²SCAN single point with band energies, 2 runs (4 atoms, 3,456 k-points, spin-polarised): 22 s (bands at 320 k-points) and 33 s (bands at 315 k-points) on 16 vCPUs (Intel Xeon).", "BoltzTraP2, band interpolation and Boltzmann transport, 2 runs (4 atoms, 16 bands): 23 s (315 irreducible k-points) and 28 s (126 irreducible k-points) on 4 vCPUs (AMD EPYC).", "Together these used 25 vCPU-minutes."]}}